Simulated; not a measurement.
{"formula": "BaCeAgSe2S", "space_group": "Cmcm", "property": "magnetic ground state among collinear orders", "method": {"name": "r²SCAN+rVV10", "program": "dft", "known_error": "On compounds of Ce, Yb and the actinides in our tests, it told rightly whether a magnet has a net moment or is an antiferromagnet in 29 of 41, and gave moments to 30 of 43 that have no magnetic order. Its competing phases and elements may have used any of our builds. Put on one zero, their energies agreed within 0.13 meV per atom in nine of ten, but about one magnetic run in fifty ended in another state."}, "notes": ["The moments are spins alone, and a site's is that within a sphere whose radius is about 0.4 of its atom's shortest bond.", "r²SCAN leaves the 4f electron of trivalent Ce at the Fermi level, which can make an insulator a metal. A partly filled 4f shell has several states in r²SCAN, and a calculation can end in one that is up to 0.1 eV per atom above the lowest.", "Beside the open 4f shell of trivalent Ce, Eu or Yb, the gap in r²SCAN+rVV10 usually opens at the 4f levels, and was 4 to 8 times too narrow in our tests on five oxides.", "The moment on Ce is the spin alone, without the orbital moment, which opposes the spin and is usually larger."], "caution": "Some of these results are doubtful; see the notes after them.", "values": {"magnetic_order": "antiferromagnetic", "kind_of_order_is_decided_in_this_method": false, "net_moment_μB_per_formula_unit": 0.0, "site_moments_μB": {"Ce": [1.01, -1.01]}, "list_of_orders": [{"order": "the ground state's order (spins opposed in none of the Ce–Ce pairs at 4.32 Å, all at 5.35 Å and all at 7.33 Å)", "energy_meV_per_magnetic_atom": -0.6}, {"order": "spins opposed in all of the Ce–Ce pairs at 4.32 Å, all at 5.35 Å and half at 7.33 Å", "energy_meV_per_magnetic_atom": -0.5}, {"order": "spins opposed in all of the Ce–Ce pairs at 4.32 Å, half at 5.35 Å and half at 7.33 Å", "energy_meV_per_magnetic_atom": -0.4}, {"order": "spins opposed in none of the Ce–Ce pairs at 4.32 Å, half at 5.35 Å and none at 7.33 Å", "energy_meV_per_magnetic_atom": -0.4}, {"order": "parallel spins", "energy_meV_per_magnetic_atom": 0}]}, "structure": {"cell": {"a": 4.325, "b": 14.008, "c": 10.699}, "sites": [["Ag", "4c", 0, 0.4727, 0.25], ["Ba", "4c", 0, 0.7398, 0.25], ["Ce", "4a", 0, 0, 0], ["Se", "8f", 0, 0.3576, 0.0565], ["S", "4c", 0, 0.0746, 0.25]], "relaxed_in": "r²SCAN+rVV10", "starting_structure": "a calculated one from the Open Quantum Materials Database"}, "ground_state": {"method": "r²SCAN+rVV10", "program": "dft", "energy_above_hull_meV_per_atom": 0}, "notes_on_the_results": {"notes": ["By their coarse meshes of k-points, the list's energies can be several meV off.", "The lowest orders that were compared lie within 1 meV per magnetic atom of each other, so in this method the crystal would order only below about 10 K, if at all, unless other pairs of spins couple more strongly.", "The magnetic order is undecided, since the states that were compared may fill their orbitals differently. The values are for the one that ends lowest. Spins are parallel out to 4.32 Å, and opposed in all of the Ce–Ce pairs at 5.35 Å and in all at 6.88 Å. The spins form alternating (011) layers, 4.3 Å apart.", "This is the lowest state found from ten collinear starts. The list's distances and energies, per Ce, are from rougher runs with fewer k-points, on the structure relaxed from parallel spins. With the full k-points, and relaxed only where that promised a gain, this state lies 184 meV per Ce below parallel spins. Relaxing this order promised next to no gain, so its structure is the one to which the parallel start relaxed. The list leaves out further states, from −0.3 up.", "In our runs on such 4f spins, the parallel order and the best opposed one mostly lie within a few meV, so a difference this large probably comes from another filling of the 4f orbitals. So the order is in doubt."]}}